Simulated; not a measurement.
{"formula": "NaBiSnS3", "space_group": "P2_1/m", "property": "spin–orbit splittings at the band edges", "method": {"name": "r²SCAN with spin–orbit coupling", "program": "dft", "known_error": "In our tests on 11 semiconductors with no atom heavier than tellurium, r²SCAN's split-off energies were typically 5% under the measured ones (in Carrier and Wei, arXiv:cond-mat/0403409), while its gaps are usually too narrow, and its spin splittings have had only one test against measurement (Sakano et al., arXiv:1205.3005)."}, "notes": ["The bands, and so the gap, were made self-consistent with spin–orbit coupling, with no atom moved.", "The crystal has an inversion, which with time reversal keeps every level twofold, so no band's spins are split.", "Coordinates of k are in the reciprocal axes of the conventional cell.", "The remaining notes are on the crystal's structure and ground state.", "Without spin–orbit coupling, the gap in r²SCAN+rVV10 of a compound of Pb, Bi or Po can be far wider than the real one, as it is in PbTe and Bi₂Te₃.", "With spin–orbit coupling a gap in r²SCAN+rVV10 is usually too narrow, so it needn't be nearer the real one than the gap without."], "structure": {"cell": {"a": 6.852, "b": 3.938, "c": 11.501, "beta": 104.08}, "sites": [["Na", "2e", 0.0636, 0.25, 0.1662], ["Bi", "2e", 0.5544, 0.25, 0.15], ["Sn", "2e", 0.3168, 0.25, 0.5465], ["S", "2e", 0.2309, 0.25, 0.9476], ["S", "2e", 0.6275, 0.25, 0.7402], ["S", "2e", 0.8591, 0.25, 0.367]], "relaxed_in": "r²SCAN+rVV10", "starting_structure": "a calculated one from the Alexandria database"}, "values": {"r²SCAN_gap_without_the_coupling_eV": 1.59, "r²SCAN_gap_with_the_coupling_eV": 1.19, "valence_top_at": "near k = (0.17, 0, 0.04)", "conduction_bottom_at": "near k = (0.15, 0, 0.33)", "valence_spin_splitting_meV": 0, "valence_spin_splitting_coefficient_α_eV_Å": 0, "conduction_spin_splitting_meV": 0, "conduction_spin_splitting_coefficient_α_eV_Å": 0}, "ground_state": {"method": "r²SCAN+rVV10", "program": "dft", "energy_above_hull_meV_per_atom": 55, "magnetic_order": "none"}, "notes_on_the_results": {"notes": ["Without the coupling, neither edge is a threefold level that lies clear of the other bands, so no split-off energy is given."]}, "run_times": {"this_property": ["r²SCAN single point, 2 runs (12 atoms): 14 s (36 k-points) and 30 s (144 k-points) on 4 vCPUs (Intel Xeon).", "r²SCAN single point with band energies (12 atoms, 36 k-points, bands at 94 k-points): 13 s on 16 vCPUs (Intel Xeon).", "r²SCAN single point with band energies, 2 runs (12 atoms, 36 k-points): 10 s (bands at 11 k-points) and 30 s (bands at 38 k-points) on 4 vCPUs (Intel Xeon).", "r²SCAN+SOC single point with band energies (12 atoms, 36 k-points, with a search for the band edges over many further k-points): 20 s on 16 vCPUs (Intel Xeon).", "Together these used 14 vCPU-minutes."]}}